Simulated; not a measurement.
{"formula": "ScMgZr2C", "space_group": "P4/mmm", "property": "Bader charges", "method": {"name": "r²SCAN, with Bader's analysis of the density", "program": "our DFT code", "known_error": "In our tests on over 100 crystals, our DFT code's and VASP's mean charges of an element differed by 0.01 e in the median, and by about 0.3 e at most, in perchlorates, where our DFT code's match a calculation with all the electrons."}, "notes": ["A Bader charge is not an oxidation state: in a salt it's usually smaller, and in an alloy it also counts how the atoms share the space.", "Our own script averages the atoms' charges, and gives any maximum of the density on a bond between two like atoms of a non-metal or metalloid to those atoms.", "Electrons between the atoms, as in an electride, count as an atom's unless the density has a maximum there."], "structure": {"cell": {"a": 4.607, "c": 4.573}, "sites": [["Sc", "1a", 0, 0, 0], ["Mg", "1c", 0.5, 0.5, 0], ["Zr", "2e", 0, 0.5, 0.5], ["C", "1b", 0, 0, 0.5]], "relaxed_in": "r²SCAN", "starting_structure": "a calculated one from the Alexandria database"}, "values": {"mean_charges_e": {"Sc": 1.38, "Mg": 1.09, "Zr": 0.08, "C": -2.62}, "mean_basin_volumes_Å3": {"Sc": 13.1, "Mg": 9.9, "Zr": 27.8, "C": 18.4}}, "ground_state": {"method": "r²SCAN", "program": "our DFT code", "energy_above_hull_meV_per_atom": 61, "magnetic_order": "none"}, "run_times": {"this_property": ["Our DFT code, r²SCAN single point with Bader charges (5 atoms, 896 k-points): 14 s on 4 vCPUs (Intel Xeon)."]}}